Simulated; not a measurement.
{"formula": "MnF2", "space_group": "P4_2/mnm", "property": "electronic permittivity and Born charges", "method": {"name": "HSE06 perturbation theory, with the ions held, on the structure from r²SCAN+U (U = 1.7 eV on Mn), in its magnetic order", "program": "dft", "known_error": "In our tests of HSE06 on 15 magnetic insulators, beside four in which it gave no value or didn't finish, the electronic permittivity was typically 6% from the measured one, and no crystal's mean error was much over 10%, except in two compounds of Eu, whose values were 20 and 51% too high."}, "notes": ["The indices and the reflectance, at normal incidence, hold well below the gap and above the vibrations, and the polarisability is by Clausius and Mossotti's relation. A single permittivity is a mean over directions, and the single index and the reflectance follow from the mean electronic permittivity. The principal indices are listed lowest first, and the birefringence is their spread.", "Tensors have x along a and y in the plane of a and b, and a Born tensor is that of the atom at its site's listed position, with a row for each direction of the field.", "The structure's stability wasn't tested in HSE06.", "The remaining notes are on the crystal's structure and ground state.", "In our tests on five chlorides and bromides, the gap in r²SCAN with a U was up to 1.5 eV too narrow. We have tested no fluoride, whose gap may be several eV too narrow.", "r²SCAN+U can choose the wrong magnetic order, or give one to a crystal that really has none."], "values": {"electronic_permittivity": 2.28, "refractive_index": 1.51, "principal_refractive_indices": [1.5, 1.5, 1.528], "birefringence": 0.028, "reflectance_below_the_gap": 0.041, "electronic_polarisability_Å3_per_formula_unit": 2.83, "electronic_permittivity_tensor": [[2.25, 0, 0], [0, 2.25, 0], [0, 0, 2.33]], "born_charges_e": [{"site": "Mn", "mean": 2.35, "tensor": [[2.26, 0.17, 0], [0.17, 2.26, 0], [0, 0, 2.52]]}, {"site": "F", "mean": -1.17, "tensor": [[-1.13, -0.42, 0], [-0.42, -1.13, 0], [0, 0, -1.26]]}]}, "measured": ["The measured electronic permittivity is 2.25, along c, from 5 to 300 K, by infrared reflectivity, on a single crystal (Schleck et al., arXiv:0910.3137, 2009).", "The measured birefringence is 0.029, for light of 632 nm (quoted by Liu, thesis, 2012).", "Measured: electronic permittivity 2.25 (rutile, single crystal, along c, infrared reflectivity).", "Measured: refractive index 1.476 (rutile, single crystal).", "Measured: refractive index 1.4 (single crystal, at 6000 nm)."], "structure": {"cell": {"a": 4.887, "c": 3.319}, "sites": [["Mn", "2a", 0, 0, 0], ["F", "4f", 0.3051, 0.3051, 0]], "relaxed_in": "r²SCAN+U (U = 1.7 eV on Mn)", "starting_structure": "a measured one from the Crystallography Open Database"}, "ground_state": {"method": "r²SCAN+U", "program": "dft", "energy_above_hull_meV_per_atom": 0, "magnetic_order": "antiferromagnetic"}, "run_times": {"this_property": ["HSE06 single point (6 atoms, 45 k-points, spin-polarised): 9 s on 16 vCPUs (AMD EPYC).", "HSE06 DFPT permittivity and Born charges with their ground state (6 atoms, 45 k-points, 96-point k-mesh for the field's response in a reduced basis, 360-point k-mesh for the sum of the electric susceptibility, 36-point k-mesh for the exact exchange in that response, spin-polarised): 9.4 min on 16 vCPUs (AMD EPYC).", "Together these used 2.6 vCPU-hours."]}}